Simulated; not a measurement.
{"formula": "In(NO3)3", "space_group": "Cc", "property": "point defect", "of": {"defect": "interstitial H"}, "method": {"name": "r²SCAN supercell at one k-point, searched from several starting structures in PBEsol, corrected for its size, and set against HSE06's band edges", "program": "VASP 6.6.1, with our DFT code for the band edges and the permittivity, and pydefect 0.10.1 for the correction"}, "notes": ["Charges from +1 to −1 were calculated, in a supercell of 104 atoms whose images lie 11.7 Å apart. There, at one mean-value k-point, away from Γ, VASP relaxed ten defect structures with PBEsol, and then, with r²SCAN, the best at each charge that the defect held. A relaxation stops, often at its first step in the second functional, once it is predicted to gain under 4 meV more in the first or 8 meV in the second, and that gain is counted. One that runs out of steps may have up to 50 meV left. The size correction (after Kumagai and Oba) uses a static permittivity of 4.3 to 5.6 by axis.", "Only its likeliest places were calculated, so a lower one may have been missed. Only the nearest neighbours are listed, so longer bonds may be left out.", "The remaining notes are on the crystal's structure and ground state.", "The gap in r²SCAN is typically 20 to 30% too narrow, by our tests."], "caution": "Some of these results are doubtful; see the notes after them.", "structure": {"cell": {"a": 13.713, "b": 7.641, "c": 8.842, "beta": 122.23}, "sites": [["In", "4a", 0, 0.2292, 0], ["N", "4a", 0.0294, 0.4918, 0.7616], ["N", "4a", 0.2309, 0.162, 0.1845], ["N", "4a", 0.4321, 0.4388, 0.6996], ["O", "4a", 0.0424, 0.3321, 0.8116], ["O", "4a", 0.0559, 0.3864, 0.3635], ["O", "4a", 0.1615, 0.0593, 0.0649], ["O", "4a", 0.1908, 0.2958, 0.2156], ["O", "4a", 0.3361, 0.1312, 0.2678], ["O", "4a", 0.3648, 0.3312, 0.5858], ["O", "4a", 0.4074, 0.5103, 0.8023], ["O", "4a", 0.4879, 0.0118, 0.5952], ["O", "4a", 0.5246, 0.4723, 0.7075]], "relaxed_in": "r²SCAN", "starting_structure": "a calculated one from the Alexandria database"}, "values": {"stable_charges": null, "transition_levels": null, "formation_energy_with_fermi_level_at_valence_band_top_eV": null, "formation_energy_with_fermi_level_in_mid_gap_eV": null}, "ground_state": {"method": "r²SCAN", "program": "our DFT code", "energy_above_hull_meV_per_atom": 0, "magnetic_order": "none"}, "notes_on_the_results": {"notes": ["The band edges are HSE06's, by our DFT code, 5.3 eV apart. Aligned by the mean electrostatic potential, HSE06's valence-band top lies 0.97 eV below r²SCAN's, and its conduction-band bottom 0.54 eV above r²SCAN's, whose gap is 3.79 eV with the supercell's settings. Unless it is said below, a deep level stays put while those edges move, so its depth changes by that edge's shift.", "The defect's levels aren't settled, since at a charge of −1 the whole cell rearranged. Started from the same rearrangement, the perfect supercell gains nothing that matters in PBEsol, so the rearrangement is the defect's own, and reaches too far for this cell.", "The study goes on without counting those runs of the defect, so none of the numbers below is settled. As the Fermi level rises through the gap, the defect's charge goes from +1 to 0, then −1. (+1/0) lies 3.32 eV above the valence-band top and 1.98 eV below the conduction-band bottom. (0/−1) lies 3.83 eV above the valence-band top and 1.47 eV below the conduction-band bottom. A missing state could only deepen the donor level.", "At a charge of +1, it has 1 O at 1.03 Å, and one O atom has moved 1.1 Å towards it. At a charge of 0, with one unpaired electron and 46% of the atoms' spin on one N, it has 1 O at 0.98 Å, and one O atom has moved 1.3 Å towards it. At a charge of −1, it has 1 N at 1.03 Å, and one O atom has moved 1.4 Å away from it.", "Formation energy, not settled: 1.48 eV with the Fermi level in mid-gap (−1.17 eV at the valence-band top and 0.68 eV at the conduction-band bottom), with a chemical potential, counted from the element at 0 K, of −1.71 eV for H, in equilibrium with solid In₂O₃ from the Materials Project and solid In(NO₃)₃·3H₂O (structure by analogy). By these energies the crystal can't form from N₂ and O₂ at 1000 K and 1 bar (−1.03 eV for N and −1.10 eV for O), so the growth that needs the least of those gases is taken, whether or not it is the best. Steam and other gaseous compounds are counted only as solids at 0 K, so in a crystal that hydrogen reduces easily the true energy is higher. Where the energy is below zero, the defect would form until it had moved the Fermi level. From H₂ gas at 1000 K and 1 bar, whatever else that would form, H⁺ costs −2.17 eV with the Fermi level at the valence-band top.", "At a charge of 0 the defect can capture a hole from the valence-band top, which frees 3.32 eV. Its luminescence isn't settled, since its levels aren't, so these numbers are only for information. The atoms then move, by 6.4 amu^½ Å in mass-weighted distance, and give 2.04 eV to phonons, so the emission peaks at 1.29 eV. Of that relaxation, 0.35 eV is the correction for the cell's size, mostly for the ions' polarisation beyond it. The motion and its forces are only those within the cell. By the forces that set off that motion, the phonons' mean energy is 86 meV, and so the Huang–Rhys factor is 24. That makes the band 0.99 eV wide at half its height in the cold, and 1.02 eV at 300 K. The two states' parabolas cross 0.20 eV up, which is the classical barrier to capture without light. Any error in HSE06's gap passes into these energies.", "At a charge of −1 at least one starting structure didn't settle, or rearranged the whole cell, and is left out.", "The remaining notes are on the crystal's structure and ground state.", "The crystal's relaxation moved far from the starting structure."], "on_the_method": {"known_error": "This sort of defect wasn't checked systematically, but donors' levels deeper than 0.1 eV were 0.4 eV from measured ones on average, and anion vacancies' 0.6 eV; formation energies were 0.5 eV off for Schottky and Frenkel pairs, nearly all in halides, and a like calculation of neutral oxygen vacancies was 0.8 eV off."}}, "run_times": {"this_property": ["Our DFT code, r²SCAN single point (26 atoms, 3×3×3 k-mesh): 17 s on 4 vCPUs (AMD EPYC).", "Our DFT code, HSE06 single point with band energies (26 atoms, 16 k-points, bands at 1 k-point): 93 s on 16 vCPUs (AMD EPYC).", "Our DFT code, r²SCAN single point with band energies (26 atoms, 60 k-points, bands at 4 k-points): 12 s on 16 vCPUs (AMD EPYC).", "Our DFT code, r²SCAN DFPT Γ-point phonons, permittivity and Born charges with their ground state (26 atoms, 3×3×3 k-mesh, further k-points of its own for the field's response): 82 s on 16 vCPUs (AMD EPYC).", "pydefect, finite-size charge corrections, 15 runs: 2 to 4 s each on 4 vCPUs, summing to 37 s.", "Its runs, timed or not, include those on the perfect crystal, and any on an element, but not those behind its hull of competing phases."]}}